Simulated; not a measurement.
{"series": "infrared bands: elimination from an adsorbed fragment, as the reaction changes (crystal: Si; face: (110); cover of the other sites: H; site: two bonded surface atoms)", "what_changes": "the reaction", "about": "These values are gathered from the members' own records, and the series may have further members that aren't given here. A pair of members is compared in the methods that have both. The methods disagree on it if two put it in opposite orders, each by more than any stated margin, and it's otherwise too close to tell if one is within that margin. Signs are counted likewise. A percentage is null where the mean size is within the margin. Agreement between methods doesn't show that they're right.", "quantities": [{"quantity": "the harmonic wavenumber of the mean M–H stretch of MH, after the step, in cm⁻¹", "methods_and_checks": ["Plane-wave PAW DFT on slabs in VASP 6.6.1, with each method's force constants at its own minimum, for the atoms around the named group alone. In the quantity's name, M stands for an added group's central atom, A for one of the face's own atoms other than C, N, O or a chalcogen, and Hal for a halogen. A mean is over r²SCAN+rVV10's modes of that motion, by our code's assignment, whatever their phase or intensity, so neither it nor a highest mode need be where a member's band peaks. The other methods' modes are matched to those. Anharmonicity, which these values lack, lowers a stretch of H by about 4%, or more if it's hydrogen-bonded. Against 31 measured bands of groups on semiconductors, r²SCAN+rVV10's wavenumbers (with anharmonicity for stretches of H, and otherwise harmonic) are a median 0.6% off, or 12 cm⁻¹, with 12 too high. 30 are within 6%, and the worst is 7% off. Of 23 differences of 20 cm⁻¹ or more between like bands, 23 have the right sign, and their median error is 30%. That passed our marks, which were a median of 2.5%, nine in ten within 6%, four signs in five, and differences to 50%."], "members": [{"member": "GeH₃* → GeH* + H₂(g), at two bonded surface atoms (Si–GeH₃ and Si–H)", "note": "Here it's the mean Ge–H stretch of GeH on Si.", "r²SCAN+rVV10": 1950.0, "rev-vdW-DF2": 1855.0, "PBEsol": 1864.0}, {"member": "SiH₂CH₃* → SiH* + CH₄(g), at two bonded surface atoms (Si–SiH₂CH₃ and Si–H)", "note": "Here it's the mean Si–H stretch of SiH on Si. Its own record lists a doubt.", "r²SCAN+rVV10": 2021.0, "rev-vdW-DF2": 1939.0, "PBEsol": 1936.0}, {"member": "SiH₂Cl* → SiH* + HCl(g), at two bonded surface atoms (Si–SiH₂Cl and Si–H)", "note": "Here it's the mean Si–H stretch of SiH on Si.", "r²SCAN+rVV10": 2021.0, "rev-vdW-DF2": 1939.0, "PBEsol": 1936.0}, {"member": "SiH₃* → SiH* + H₂(g), at two bonded surface atoms (Si–SiH₃ and Si–H)", "note": "Here it's the mean Si–H stretch of SiH on Si.", "r²SCAN+rVV10": 2021.0, "rev-vdW-DF2": 1939.0, "PBEsol": 1936.0}, {"member": "Si₂H₅* → SiH* + SiH₄(g), at two bonded surface atoms (Si–Si₂H₅ and Si–H)", "note": "Here it's the mean Si–H stretch of SiH on Si.", "r²SCAN+rVV10": 2094.0, "rev-vdW-DF2": 2012.0, "PBEsol": 2011.0}], "agreement": {"margin": 10.0, "all methods": {"on_each_member's_sign": {"agree": 5, "disagree": 0}, "on_each_pair's_order": {"agree": 7, "disagree": 0, "too_close_to_tell": 3}}, "rev-vdW-DF2 against r²SCAN+rVV10": {"on_each_member's_sign": {"agree": 5, "disagree": 0}, "on_each_pair's_order": {"agree": 7, "disagree": 0, "too_close_to_tell": 3}, "mean_difference": -84.6, "mean_absolute_difference_as_percent_of_the_mean_size": 4.2, "mean_absolute_difference_in_changes_between_members_as_percent_of_their_mean_size": 9.0}, "PBEsol against r²SCAN+rVV10": {"on_each_member's_sign": {"agree": 5, "disagree": 0}, "on_each_pair's_order": {"agree": 7, "disagree": 0, "too_close_to_tell": 3}, "mean_difference": -84.8, "mean_absolute_difference_as_percent_of_the_mean_size": 4.2, "mean_absolute_difference_in_changes_between_members_as_percent_of_their_mean_size": 2.1}}}]}